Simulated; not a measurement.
{"film": "amorphous Ga–Zn oxide (Ga:Zn = 1:2)", "defect": "an oxygen vacancy", "method": "Plane-wave PAW DFT in VASP 6.6.1, with the potentials In_d, Ga_d_GW, Zn, O and H, at 450 eV, in a periodic amorphous cell of about 72 metal atoms, made self-consistent at the one k-point (¼, ¼, ¼). Each run begins with a rough one in PBEsol, which in a charged cell gives a BRMIX warning, as it starts from neutral atoms. Every run is a single point at a structure that r²SCAN relaxed in our DFT code, in a cell that a learned potential had quenched. A defect's structure is a minimum from a search about one site. It needn't be the lowest there, nor its charge the stable one. The cell has one defect for about 100 O, and a uniform background cancels any charge. Its O are matched to the perfect film's by the least movement, which also names any vacant site, and a distance from the defect is from the nearest of that site and its H. The O K edge is the absorption of X-rays by one O's 1s electron, in the dipole approximation, as the mean of three polarisations. The cell is made self-consistent, without spin, with a whole 1s electron or half of one taken from that O and from the cell, in the meta-GGA r²SCAN or LAK. With that density held, the empty levels are found at four special k-points. A line's energy is its level, plus the cost in total energy of the whole hole in the same functional, plus one constant for each method, which puts crystalline ZnO's highest peak at 537.6 eV, the median of seven published spectra, which span 1.1 eV. Lines are Gaussians, 1 eV wide at half height, and there are no vibrations or excitations of a second electron. Everything is for 528 to 548 eV. The edge is where the cross-section first reaches 0.25 Mb, the mean energy is weighted by it, and a peak is a maximum that stands out by 3% of the highest. An initial-state shift is the depth of r²SCAN's 1s level with no hole, less the mean in the perfect cell. For that, the levels of the half of the atoms that lie furthest from the defect are aligned with the perfect cell's. The O is the hydroxyl's, or at a vacancy the one within 4 Å whose level the vacancy changes most, up or down. It's compared with the O at the same site of the perfect film. A film's spectrum would be the mean over all its O. In, Ga and Zn count as bonded to O within 2.65, 2.35 and 2.5 Å, and to H within 2.45, 2.2 and 2.25, and H to O within 1.3.", "film's_making": "The film is modelled by 7 cubic, periodic and stoichiometric cells of 156 atoms, with no surface and no hydrogen of their own. A learned potential cooled each from a melt, at 30 K/ps from 1,900 to 700 K, at no pressure. Most compositions were cooled more slowly, but those like this one then tend to crystallise. 1 more of this film's cells was dropped for beginning to crystallise. r²SCAN relaxed the cells to zero pressure, though a cube keeps a shear stress of about 1 GPa, and aged them: it put a vacancy (neutral, and +2) or a proton at each O, or a hydride beside each metal atom, relaxed, undid that and relaxed again, and kept any form that was over 0.04 eV lower with no O–O or metal–metal bond. A wider search can still find lower ones. A sputtered or ALD film isn't made so, and its structure may differ.", "known_errors": "At three sites in r²SCAN with a whole hole, a 3×3×3 mesh in place of the four k-points changed the cross-section by 1% on average, and moved the edge and peaks by at most 0.1 eV, though a faint peak can come or go. No larger cell was tried, and no second code has repeated a spectrum.", "lab_check": "Six measured peaks of crystalline β-Ga₂O₃, In₂O₃ and Mg(OH)₂ were compared with our nearest ones. On the scale that we had fixed beforehand, from the highest peaks of ZnO and MgO, r²SCAN's with a whole hole were 1.0 eV off on average, or 30% of the peaks' spacing, which misses our bar of 15%. That matched different peaks of MgO, so after seeing the spectra we set the scale here on ZnO alone. On it the miss is 0.5 eV (15%) with a whole hole in either functional, which is no fresh test. Half a hole does as well on the oxides, but gives no separate first peak in the hydroxide. The heights weren't checked, and we found no measured spectrum of a film like these or of a defect.", "series": "O K edges: oxygen vacancies in amorphous Ga–Zn oxide (Ga:Zn = 1:2)", "cell": {"name": "cell 7, site 122", "atoms_with_no_defect": "Ga24 Zn48 O84", "side_Å": 12.62, "film's_density_g/cm³": 5.14}, "charge": "0", "metals_about_the_vacant_site_in_the_perfect_film": "Ga2Zn2", "atoms_within_4_Å_of_the_defect_or_described_below,_by_their_numbers_in_this_cell,_xyz_in_Å": "the vacant site: 0.00 0.00 0.00; Ga 18: -0.08 0.74 -1.34; Zn 60: 1.46 -0.37 0.31; Ga 11: -0.44 1.02 1.55; O 77: 0.64 -0.58 2.11; O 109: -1.95 0.72 -1.58; O 79: 1.60 -2.13 -0.72; Zn 24: -0.15 -2.88 -0.24; O 150: 0.87 0.00 -2.84; O 147: 0.64 2.38 -1.77; O 94: -2.21 0.95 1.96; O 98: -0.81 2.90 0.82; O 128: 2.81 0.85 1.08; O 82: -2.01 -2.50 -0.45; Ga 13: 1.84 -1.50 -2.52; Zn 43: -2.88 -0.94 -1.82; O 103: 0.44 1.99 2.95; Zn 66: 2.04 0.76 2.93; Zn 59: -0.66 3.57 -1.05; Zn 47: 2.93 2.45 -0.13; Zn 33: 1.10 -2.33 2.83; O 142: 0.16 -3.52 1.55", "about_this_form": ["The perfect film here is a lower form of the cell, to which the search for this defect led."], "O": "atom 77", "is": "the most changed O within 4 Å", "neighbours_(and_how_many_O_each_metal_has)": "Zn at 1.95 Å (4 O), Zn at 1.98 Å (3 O), Ga at 2.00 Å (4 O), Zn at 2.10 Å (4 O)", "from_the_defect_Å": 2.28, "in_the_perfect_film": "Zn at 1.93 Å (4 O), Zn at 2.02 Å (4 O), Zn at 2.04 Å (4 O), Ga at 2.11 Å (5 O)", "moved_from_there_Å": 0.35, "initial-state_shift_in_r²SCAN_eV": -0.21, "of_which_the_change_from_the_perfect_film_eV": 0.18, "absorption_in_the_perfect_film": {"cross-section_in_Mb_at_every_0.5_eV_from_528_eV": {"r²SCAN, whole hole": "0.00 0.00 0.00 0.00 0.00 0.02 0.08 0.21 0.40 0.61 0.81 0.85 0.74 0.66 0.68 0.74 0.75 0.79 0.81 0.74 0.67 0.67 0.69 0.74 0.68 0.57 0.54 0.55 0.58 0.55 0.49 0.45 0.43 0.42 0.39 0.34 0.34 0.33 0.32 0.32 0.34", "r²SCAN, half a hole": "0.00 0.00 0.00 0.00 0.02 0.06 0.16 0.27 0.40 0.59 0.75 0.79 0.75 0.75 0.77 0.78 0.86 0.96 0.88 0.76 0.72 0.74 0.88 0.97 0.82 0.71 0.69 0.74 0.73 0.67 0.62 0.58 0.57 0.53 0.45 0.43 0.41 0.39 0.38 0.39 0.39", "LAK, whole hole": "0.00 0.00 0.00 0.00 0.01 0.03 0.10 0.24 0.43 0.63 0.78 0.78 0.71 0.67 0.71 0.73 0.72 0.76 0.75 0.68 0.63 0.63 0.64 0.72 0.67 0.55 0.51 0.53 0.57 0.54 0.48 0.44 0.42 0.41 0.38 0.33 0.33 0.33 0.31 0.32 0.33"}, "peaks_in_eV_(and_Mb)": {"r²SCAN, whole hole": "533.3 (0.86), 536.8 (0.81), 539.6 (0.74), 542.1 (0.58)", "r²SCAN, half a hole": "533.4 (0.79), 536.5 (0.96), 539.4 (0.97), 541.7 (0.74)", "LAK, whole hole": "533.2 (0.80), 536.7 (0.77), 539.6 (0.72), 542.1 (0.57)"}, "edge_eV": {"r²SCAN, whole hole": 531.62, "r²SCAN, half a hole": 531.41, "LAK, whole hole": 531.52}, "mean_energy_eV": {"r²SCAN, whole hole": 538.7, "r²SCAN, half a hole": 538.96, "LAK, whole hole": 538.66}}, "absorption_with_the_defect": {"cross-section_in_Mb_at_every_0.5_eV_from_528_eV": {"r²SCAN, whole hole": "0.00 0.00 0.00 0.00 0.01 0.04 0.16 0.33 0.40 0.42 0.55 0.68 0.64 0.67 0.79 0.93 1.03 1.04 1.04 0.91 0.71 0.57 0.54 0.58 0.55 0.49 0.46 0.44 0.43 0.46 0.49 0.44 0.39 0.40 0.36 0.33 0.34 0.35 0.36 0.37 0.37", "r²SCAN, half a hole": "0.00 0.00 0.00 0.01 0.04 0.12 0.25 0.38 0.40 0.46 0.58 0.59 0.58 0.68 0.84 0.98 1.09 1.23 1.20 1.05 0.87 0.76 0.79 0.77 0.68 0.63 0.59 0.55 0.55 0.61 0.57 0.52 0.53 0.47 0.41 0.40 0.40 0.40 0.42 0.43 0.43", "LAK, whole hole": "0.00 0.00 0.00 0.00 0.01 0.06 0.20 0.34 0.38 0.42 0.57 0.66 0.62 0.67 0.80 0.94 1.00 1.01 0.98 0.83 0.66 0.54 0.53 0.56 0.53 0.47 0.44 0.42 0.42 0.46 0.48 0.42 0.38 0.39 0.36 0.33 0.34 0.35 0.36 0.38 0.37"}, "peaks_in_eV_(and_Mb)": {"r²SCAN, whole hole": "533.5 (0.68), 536.7 (1.05), 539.5 (0.58), 542.9 (0.49)", "r²SCAN, half a hole": "536.7 (1.25), 542.6 (0.61)", "LAK, whole hole": "533.5 (0.66), 536.6 (1.01), 539.5 (0.56), 542.9 (0.48)"}, "edge_eV": {"r²SCAN, whole hole": 531.26, "r²SCAN, half a hole": 530.99, "LAK, whole hole": 531.16}, "mean_energy_eV": {"r²SCAN, whole hole": 538.6, "r²SCAN, half a hole": 538.78, "LAK, whole hole": 538.57}}, "change_from_the_perfect_film_eV": {"edge": {"r²SCAN, whole hole": -0.36, "r²SCAN, half a hole": -0.42, "LAK, whole hole": -0.36}, "mean energy": {"r²SCAN, whole hole": -0.11, "r²SCAN, half a hole": -0.18, "LAK, whole hole": -0.09}}, "run_times": ["r²SCAN ground state, with core levels and field gradients, in VASP, 2 runs (155 to 156 atoms): 371 to 396 s each on 16 vCPUs (AMD EPYC).", "r²SCAN single point with a core hole, and its absorption at that density, in VASP, 2 runs (155 to 156 atoms): 1,858 to 3,406 s each on 16 vCPUs (AMD EPYC).", "r²SCAN single point with half a core hole, and its absorption at that density, in VASP, 2 runs (155 to 156 atoms): 1,951 to 2,062 s each on 16 vCPUs (AMD EPYC).", "LAK single point with a core hole, and its absorption at that density, in VASP, 2 runs (155 to 156 atoms): 1,453 to 1,564 s each on 16 vCPUs (AMD EPYC).", "LAK ground state, with core levels and field gradients, in VASP, 2 runs (155 to 156 atoms): 422 to 521 s each on 16 vCPUs (AMD EPYC, Intel Xeon)."]}